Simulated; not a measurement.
{"formula": "Mg2Ir5InSi2", "space_group": "P4/mbm", "property": "electric field gradients and quadrupole couplings", "method": {"name": "r²SCAN", "program": "dft", "known_error": "These runs use's own PAW data, which differ from the ground state's."}, "notes": ["The gradients are for atoms at rest. Vzz is the tensor's principal value of largest size. A coupling is the size of eQVzz/h, for the isotope's tabulated quadrupole moment Q (Stone, IAEA, INDC(NDS)-0833, 2021). A site's number counts its element's sites in the structure's order.", "Spin–orbit coupling is left out, which can move the gradients at and beside Ir and In. In our tests it moved some heavy elements' by next to nothing, and Bi's in Bi₂Se₃ by over half."], "caution": "Some of these results are doubtful; see the notes after them.", "structure": {"cell": {"a": 9.516, "c": 3.415}, "sites": [["Mg", "4g", 0.1722, 0.6722, 0], ["Ir", "2c", 0, 0.5, 0.5], ["Ir", "8j", 0.0726, 0.2122, 0.5], ["In", "2a", 0, 0, 0], ["Si", "4g", 0.3724, 0.8724, 0]], "relaxed_in": "r²SCAN", "starting_structure": "a calculated one from the Alexandria database"}, "values": {"sites": {"Mg": {"Vzz_1e21_V_per_m2": 0.68, "asymmetry": 0.85, "isotope": "25Mg", "quadrupole_coupling_size_MHz": 3.27, "highest_NQR_line_MHz": 0.887}, "Ir1": {"Vzz_1e21_V_per_m2": 19.3, "asymmetry": 0.43, "Vzz_axis": "along c", "isotope": "191Ir", "quadrupole_coupling_size_MHz": 382, "highest_NQR_line_MHz": 197}, "Ir2": {"Vzz_1e21_V_per_m2": 17.1, "asymmetry": 0.24, "Vzz_axis": "along c", "isotope": "191Ir", "quadrupole_coupling_size_MHz": 338, "highest_NQR_line_MHz": 171}, "In": {"Vzz_1e21_V_per_m2": 2.37, "asymmetry": 0.0, "isotope": "115In", "quadrupole_coupling_size_MHz": 44.2, "highest_NQR_line_MHz": 7.36}, "Si": {"Vzz_1e21_V_per_m2": -2.67, "asymmetry": 0.7}}}, "ground_state": {"method": "r²SCAN", "program": "dft", "energy_above_hull_meV_per_atom": 46, "magnetic_order": "none"}, "notes_on_the_results": {"notes": ["By Löwdin's projections in the DFT code, Ir1's d orbitals hold 8.30 electrons, and dxy + dx²−y² − (dxz + dyz)/2 − dz² is 0.00, with z along the axis of Vzz; Ir2's d orbitals hold 8.30 electrons, and dxy + dx²−y² − (dxz + dyz)/2 − dz² is +0.01, with z along the axis of Vzz. These counts move charge from anions to cations, so they compare only between sites with like neighbours, and to about 0.03 electron. A positive imbalance makes Vzz more positive, but uneven p orbitals, which aren't counted, often outweigh it.", "The gradient at Ir1 and Ir2 is less sure than the known error says.", "At Mg, In and Si, a coarser mesh of k-points may change the gradient by up to a quarter, or by 0.04 × 10²¹ V/m² where it is small.", "Where the asymmetry is near 1, Vzz's sign and axis say little."]}, "run_times": {"this_property": ["r²SCAN single point with electric field gradients (20 atoms, 600 k-points): 2.4 min on 4 vCPUs (Intel Xeon).", "r²SCAN single point with electric field gradients on a coarser k-mesh as a check (20 atoms, 288 k-points): 56 s on 4 vCPUs (Intel Xeon).", "r²SCAN single point (20 atoms, 288 k-points): 21 s on 16 vCPUs (Intel Xeon).", "Together these used 19 vCPU-minutes."]}}